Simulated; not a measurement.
{"formula": "NbVMoRu", "space_group": "P4mm", "property": "plasma frequency and Fermi velocity", "method": {"name": "r²SCAN", "program": "The DFT code and BoltzTraP2 26.3.1", "known_error": "In our tests on 28 metals, its plasma frequencies missed the measured ones by 13% in the median and were mostly too high, most of all in the magnets Fe and FeSn, at 1.7 and 2.6 times the measured."}, "notes": ["BoltzTraP2 interpolated the bands from 5216 irreducible k-points. The sums over the Fermi surface are at 300 K, without spin–orbit coupling. The plasma frequency is Drude's, unscreened. All electrons are taken to have one mean free path λ, which isn't calculated. Correlations that make electrons heavier are left out."], "values": {"plasma_frequency_eV": 4.24, "rms_fermi_velocity_1e5_m_per_s": 5.09, "resistivity_times_mean_free_path_1e-16_ohm_m2": 15.3, "lowest_plasma_frequency_eV": 3.93, "highest_plasma_frequency_eV": 4.38, "resistivity_times_mean_free_path_along_best_axis_1e-16_ohm_m2": 15.0, "resistivity_times_mean_free_path_along_worst_axis_1e-16_ohm_m2": 15.9}, "structure": {"cell": {"a": 3.109, "c": 6.232}, "sites": [["Nb", "1a", 0, 0, 0], ["V", "1a", 0, 0, 0.4954], ["Mo", "1b", 0.5, 0.5, 0.2648], ["Ru", "1b", 0.5, 0.5, 0.7437]], "relaxed_in": "r²SCAN", "starting_structure": "a calculated one from the Alexandria database"}, "ground_state": {"method": "r²SCAN", "program": "dft", "energy_above_hull_meV_per_atom": 51, "magnetic_order": "none"}, "notes_on_the_results": {"notes": ["The plasma frequency is 4.38 eV in the ab plane and 3.93 along c, with a root mean square of 4.24. On their own k-mesh, these sums have 0.40 states per eV and atom at the Fermi level.", "The resistivity times λ is 15.0 × 10⁻¹⁶ Ω m² in the ab plane and 15.9 along c, with a harmonic mean of 15.3."]}, "run_times": {"this_property": ["r²SCAN single point with band energies, 7 runs (4 atoms, 810 k-points): from 17 s (bands at 320 k-points) to 29 s (bands at 726 k-points) on 4 vCPUs (Intel Xeon), summing to 2.4 min.", "r²SCAN single point with band energies, 4 runs (4 atoms, 810 k-points): from 8 s (bands at 2,023 k-points) to 31 s (bands at 1,739 k-points) on 16 vCPUs, summing to 70 s.", "BoltzTraP2, band interpolation and Boltzmann transport, 4 runs (4 atoms, 5 bands): from 6 s (126 irreducible k-points) to 30 s (2,023 irreducible k-points) on 4 vCPUs (Intel Xeon), summing to 53 s.", "BoltzTraP2, band interpolation and Boltzmann transport (4 atoms, 5 bands, 5,216 irreducible k-points): 2.0 min on 32 vCPUs (AMD EPYC).", "Together these used 98 vCPU-minutes."]}}